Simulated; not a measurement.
{"formula": "C12H10Cl3N2Sb", "space_group": "P-1", "property": "refractive index and optical absorption", "method": {"name": "r²SCAN+rVV10 by independent particles, moved to HSE06's gap, without excitons, local fields, phonons or spin–orbit coupling", "program": "dft", "known_error": "In our tests on 54 crystals with direct gaps over 1.2 eV, it missed the refractive index measured below the gap by 3% on average, while Abbe numbers were about a quarter too high, and absorption near the edge was often only half the measured."}, "notes": ["Local fields would lower the index and the absorption most for light polarised perpendicular to its chains. If p, d or f levels of Sb form a band edge, spin–orbit coupling mixes them, which can brighten a weak or forbidden transition, though not one that parity forbids, and can shrink the spread between polarisations.", "The onsets share the error of HSE06's gap. In our tests on 150 semiconductors to which it gave 1 to 4 eV, HSE06 missed the measured gap by 0.3 eV on average, and was up to about 1 eV too narrow in ionic ones.", "Coordinates of k are in the reciprocal axes of the conventional cell.", "The remaining notes are on the crystal's structure and ground state.", "The gap in r²SCAN+rVV10 is typically 20 to 30% too narrow, by our tests."], "values": {"refractive_index_at_long_wavelengths": 1.99, "electronic_permittivity": 3.97, "refractive_index_at_589_nm": 2.12, "refractive_index_at_589_nm_by_polarisation": {"at 39° from c": 1.78, "at 44° from b": 2.07, "at 28° from a": 2.46}, "birefringence_at_long_wavelengths": 0.492, "birefringence_at_589_nm": 0.68, "abbe_number": null, "onset_of_direct_absorption_at_1_per_μm_eV": 2.75, "onset_above_band_gap_eV": 0.07, "onset_of_direct_absorption_at_10_per_μm_eV": 3.24, "direct_absorption_at_589_nm_per_μm": 0, "efficiency_of_an_ideal_solar_cell_0.5_μm_thick_by_direct_absorption_percent": 7.4}, "structure": {"cell": {"a": 8.879, "b": 8.995, "c": 9.318, "alpha": 79.52, "beta": 68.19, "gamma": 75.48}, "sites": [["N", "2i", 0.0794, 0.1264, 0.2121], ["N", "2i", 0.2666, 0.2389, 0.7236], ["H", "2i", 0.0843, 0.6936, 0.8553], ["H", "2i", 0.074, 0.506, 0.1293], ["H", "2i", 0.1635, 0.4065, 0.5852], ["H", "2i", 0.2548, 0.9595, 0.2775], ["H", "2i", 0.3139, 0.6025, 0.5921], ["H", "2i", 0.3081, 0.5733, 0.1482], ["H", "2i", 0.3802, 0.085, 0.864], ["H", "2i", 0.4248, 0.1412, 0.2705], ["H", "2i", 0.455, 0.737, 0.1216], ["H", "2i", 0.4922, 0.6796, 0.685], ["C", "2i", 0.0294, 0.2763, 0.1711], ["C", "2i", 0.1178, 0.3857, 0.1628], ["C", "2i", 0.2202, 0.0814, 0.2444], ["C", "2i", 0.249, 0.3803, 0.6487], ["C", "2i", 0.2625, 0.3418, 0.201], ["C", "2i", 0.3138, 0.1843, 0.2408], ["C", "2i", 0.3335, 0.4884, 0.6528], ["C", "2i", 0.3495, 0.4591, 0.1993], ["C", "2i", 0.3719, 0.2004, 0.8034], ["C", "2i", 0.4434, 0.4504, 0.7358], ["C", "2i", 0.4627, 0.3007, 0.8114], ["C", "2i", 0.47, 0.434, 0.2608], ["Sb", "2i", 0.0799, 0.0542, 0.7772], ["Cl", "2i", 0.0406, 0.773, 0.4033], ["Cl", "2i", 0.2371, 0.8237, 0.9796], ["Cl", "2i", 0.3023, 0.9173, 0.5708]], "relaxed_in": "r²SCAN+rVV10", "starting_structure": "a measured one from the Crystallography Open Database"}, "ground_state": {"method": "r²SCAN+rVV10", "program": "dft", "energy_above_hull_meV_per_atom": 225, "magnetic_order": "none"}, "notes_on_the_results": {"notes": ["Every transition is moved up by 0.71 eV, which makes the least direct gap 2.73 eV, as in HSE06. The band gap in HSE06 is 2.68 eV, and without phonons nothing is absorbed between the two.", "The transition across r²SCAN+rVV10's least direct gap, at the zone-boundary point k = (0, 0, 0.5), is forbidden or nearly so: its Kane energy 2|p|²/m is under 0.01 eV. The first transition at that point whose mean Kane energy is 1 eV or more lies 0.48 eV higher.", "Some polarisation reaches 1 per μm at 2.73 eV, and each has done so by 3.37 eV. But they don't all reach it at once until 4.18 eV.", "Up to 10 eV, the mean ε₂, smoothed, has 5 peaks, of which the lowest in energy and the most prominent are 4.8 at 3.6 eV, 3.4 at 5.1 eV, 3.3 at 5.7 eV and 4.4 at 6.3 eV.", "The mean index rises by 0.1494 from 656 to 486 nm, for an Abbe number of 7.5, which doesn't count, since the crystal absorbs at or near those wavelengths.", "Sunlight (AM1.5G) offers 4.2 mA/cm² above the band gap of 2.68 eV, of which a film 500 nm thick on a mirror, with no reflection at its front, absorbs 3.4 by direct transitions. With only the radiative loss of a perfect absorber with that gap, a film's efficiency would be 7.4%."]}, "run_times": {"this_property": ["HSE06 single point with band energies (56 atoms, 18 k-points, bands at 7 k-points): 54 s on 32 vCPUs (AMD EPYC).", "r²SCAN+rVV10 single point with independent-particle optics, 2 runs (56 atoms, 36 k-points): 39 s (1 k-point for the optics, 76 empty bands) and 12 min (150 empty bands) on 16 vCPUs (AMD EPYC).", "Together these used 3.8 vCPU-hours."]}}